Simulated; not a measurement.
{"formula": "Ag3Hg2In3Te8", "space_group": "P-4", "property": "effective masses", "method": {"name": "r²SCAN+rVV10 without spin–orbit coupling or phonons, as the bare bands' conductivity masses, averaged over each edge's carriers at 300 K", "program": "The DFT code and BoltzTraP2 26.3.1", "known_error": "In our tests against HSE06 with spin–orbit coupling, r²SCAN's mean masses were 8% off for the electrons of 12 semiconductors and 13% off for the holes of nine, which were mostly too light."}, "notes": ["A carrier's mass is the harmonic mean over directions.", "The distance to the next band is the least at one k-point, among the states within 0.1 eV of the edge.", "A density-of-states mass gives the effective density of states at 300 K, and can lie under the conductivity mass where a band isn't parabolic.", "Spin–orbit coupling on its heavy atoms can change the masses markedly.", "The remaining notes are on the crystal's structure and ground state.", "The ground state's band edges weren't searched for again with spin–orbit coupling, so its gap with that may be too wide. The ground state's two gaps alone don't show whether spin–orbit coupling has inverted the bands.", "r²SCAN+rVV10 puts Cu's and Ag's filled d levels too high, so such a compound's gap is typically 0.6 to 1.1 eV too narrow, and can close.", "With spin–orbit coupling a gap in r²SCAN+rVV10 is usually too narrow, unless the bands are inverted, so it needn't be nearer the real one than the gap without."], "caution": "Some of these results are doubtful; see the notes after them.", "values": {"electron_mass_mₑ": 0.046, "electron_masses_by_direction_mₑ": {"in the ab plane": 0.048, "along c": 0.044}, "electron_density_of_states_mass_mₑ": 0.039, "effective_density_of_conduction_states_at_300_K_per_cm3": 2e+17, "conduction_bottom_at": "Γ", "distance_to_the_next_conduction_band_eV": 1.45, "hole_mass_mₑ": 0.47, "hole_masses_by_direction_mₑ": {"in the ab plane": 0.49, "along c": 0.43}, "hole_density_of_states_mass_mₑ": 0.68, "effective_density_of_valence_states_at_300_K_per_cm3": 1.4e+19, "valence_top_at": "Γ", "distance_to_the_next_valence_band_eV": 0.0}, "structure": {"cell": {"a": 6.488, "c": 12.83}, "sites": [["Ag", "1a", 0, 0, 0], ["Ag", "2g", 0, 0.5, 0.2454], ["Hg", "1b", 0, 0, 0.5], ["Hg", "1d", 0.5, 0.5, 0.5], ["In", "1c", 0.5, 0.5, 0], ["In", "2g", 0, 0.5, 0.7504], ["Te", "4h", 0.2463, 0.2478, 0.1237], ["Te", "4h", 0.2452, 0.747, 0.3711]], "relaxed_in": "r²SCAN+rVV10", "starting_structure": "a calculated one from the Materials Project"}, "ground_state": {"method": "r²SCAN+rVV10", "program": "dft", "energy_above_hull_meV_per_atom": 3, "magnetic_order": "none"}, "notes_on_the_results": {"notes": ["Spin–orbit coupling may invert these bands, which would make these masses false."]}, "run_times": {"this_property": ["r²SCAN+rVV10 single point with band energies, 6 runs (16 atoms, 64 k-points): from 13 s (bands at 21 k-points) to 2.9 min (bands at 320 k-points) on 16 vCPUs (AMD EPYC), summing to 8.9 min.", "BoltzTraP2, band interpolation and Boltzmann transport (16 atoms, 5 bands, 614 irreducible k-points): 11 s on 4 vCPUs (AMD EPYC).", "Together these used 2.4 vCPU-hours."]}}